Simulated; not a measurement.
{"step": "Si3H8* → SiH3SiHSiH3* + H*", "covered_by": "C6H6*, 3 in the cell, or 1.7 a nm²", "abbreviations": {"C6H6": "benzene, C6H6"}, "face": "C54-TiSi₂(111)", "about": "Part of a network of reactions for the thermal atomic layer deposition of TiSi2 on itself. The slab was cut from the crystal at rev-vdW-DF2's lattice (a = 4.805, b = 8.267, c = 8.541 Å), and is 6.9 Å thick, with its lowest 42% of atoms held and Si outermost. In rev-vdW-DF2 it had the lowest surface energy of 26 endings of 9 low-index faces that aren't polar, each in its smallest cell, at chemical potentials midway between those of the film's equilibria with its two neighbouring solids. In rev-vdW-DF2's tests of this slab with Cl, CO and an adatom, a finer k-mesh than the energies' moved an energy of adsorption by up to 0.01 eV (1.1%), a wider cell (where the site was the same) by 0.006 eV (0.5%), and more held layers by 0.04 eV (3.5%), where the percentages are of those energies' mean size. The film is taken to be this form of the crystal, though it may grow in another, or be amorphous.", "method": "Plane-wave PAW DFT in our DFT code. rev-vdW-DF2 made the structures and vibrations, from starts that learned potentials proposed, and r²SCAN+rVV10, optB88-vdW and RPBE are single points on those structures. optB88-vdW is close kin to rev-vdW-DF2, so their agreement shows little. RPBE has no dispersion, so it binds large fragments too weakly, to the slab and to each other. A star marks what is adsorbed. Energies are electronic, with no zero-point energy unless they say so. PET-MAD ran with D3 dispersion. The slab is Ti32Si64, with its lowest 40 atoms held, in a cell of 1.82 nm² by 25 Å, with a dipole correction. Its k-mesh is 2×2 shifted for structures and 2×2 shifted for energies, which are extrapolated from a Gaussian smearing of 0.2 eV. Each energy had a search for lower electronic states. rev-vdW-DF2's also tested for a magnet, and the other methods have spin only where it found one. In a bond or a structure the slab's atoms are marked (s) and the layer's (l), and z is from the slab's highest atom under the layer alone. Atoms count as bonded within 1.22 times the sum of their covalent radii plus 0.1 Å, and hollows of different stacking aren't told apart. Wavenumbers are with the slab held still, so by the reduced mass the stretch of a bond to one of its atoms is too low, by up to about half where that atom is much the lighter. The layer is held still too, so the stretch of a heavy atom's bond to one of its light atoms can be several times too low. The layer's copies are spectators, and whatever the equation names is added to them. Every structure has that same count, which stay whole on the slab but are arranged anew, and its energy is taken against the layer alone, as its own search arranged it, which needn't be the lowest way. What is added can squeeze the spectators into the rest of a small cell, which can cost more than on a wide face at this coverage. Only a metal atom that is added, bare or in a complex, may bond to spectators, and not if one of its ligands is their like. Any other bond to one counts as another species, and so as another step. Whether such a layer would form, or last at a process's temperature, isn't tested here. Each reactant and product is at its lowest found, in a cell of its own with the whole layer. But Si3H8* was sought by landing the free molecule, so a lower form may lie behind a barrier. A path may pass through such a form, and the values still count from the given one.", "the_layer_alone_in_rev-vdW-DF2": {"copies_by_their_bonds": {"no bond to the slab": 3}}, "search": "The learned potential PET-MAD began 18 scans and 40 guesses with the bonds half made, tried tops in 64 further arrangements of the spectators, and refined the lowest. DFT tried 2 of its lowest paths, and a lower one may exist. Moves between sites, of the spectators too, are taken to be faster than the step.", "known_errors": ["Against 15 barriers of small molecules on Ru, Rh, Ir and NiAl, derived from measurements (three are those of functionals that match molecular beams, one of them RPBE), the mean absolute error was 0.41 eV (46% of the mean size) in rev-vdW-DF2, 0.50 (55%) in r²SCAN+rVV10, 0.35 (39%) in optB88-vdW and 0.16 (18%) in RPBE. On average rev-vdW-DF2 put the 7 from the gas 0.56 eV (77%) too low, the 5 splittings on the surface 0.29 eV (31%) too low and the 3 recombinations 0.28 eV (22%) too high. In rev-vdW-DF2, 29 differences between them of over 0.2 eV (0.87 on average) were 58% off, and 86% had the right sign. So rev-vdW-DF2 missed our pass mark (0.2 eV and 25%, with differences under 50% off and 85% right in sign). RPBE met it. Trends between faces are barely tested. No measured case had a halogen, a precursor or a large ligand, or was on Mo or a silicide.", "That check is of clean faces. Among spectators only two values were checked, water's binding among O on Ru and CO's barrier to burning among O on Rh (with 0.44 of a layer, against the measured 0.5), and the mean absolute error was 0.18 eV (20% of the mean size) in rev-vdW-DF2, 0.33 (37%) in r²SCAN+rVV10, 0.18 (21%) in optB88-vdW and 0.27 (30%) in RPBE. These are too few for a pass.", "A lower arrangement may exist. A fragment that is no step's reactant has seldom had such a start.", "Of 161 random states and tops on covered faces, a search twice as long from another seed found one lower by over 0.1 eV for 29 (18%), by 1.12 eV at most, and only a higher one for 25. It found one for 1 of the 2 that had none.", "In 14 random cases with no spin in the narrower cells, VASP's r²SCAN+rVV10 gave the saddles' heights over their two ends within 0.008 eV of this program's on average (1.0% of their mean size), and 0.04 eV at worst."], "outcome": "On the lowest proposed path DFT couldn't converge this step's saddle, so the barrier is only an estimate, which may be too high or too low. The top is no stationary point: DFT relaxed it with its reacting coordinates held where PET-MAD's path was highest, and with springs on any other bond within the adsorbate that was about to part. ", "reaction_energy_eV": {"covered": {"rev-vdW-DF2": -0.6, "r²SCAN+rVV10": -0.61, "optB88-vdW": -0.38, "RPBE": -0.44, "range": "0.23 eV, 45% of their mean size (0.23 eV without RPBE)", "signs": "agree"}, "clean": {"rev-vdW-DF2": -0.36, "r²SCAN+rVV10": -0.34, "optB88-vdW": -0.44, "RPBE": -0.49}}, "entrance": "PET-MAD pressed the molecule through the layer onto the slab and lifted it off in several ways, and DFT relaxed only the highest point of the lowest one or two, with the height of its centre held and springs that keep its bonds from stretching far, which can raise it. A point whose layer then moved by over 0.8 Å is passed over, so the easiest way in may be lower. It lay 5.3 Å from the slab, and at -0.22 eV against the free molecule in rev-vdW-DF2. So no clear barrier over the gas was seen, but the potential may hide one further in. The layer moved by up to 0.7 Å in that relaxation, so a point further in may lie higher.", "in_rev-vdW-DF2": {"apart": {"Si3H8*": "H to 1 Ti", "H*": "H to 1 Si and 1 Ti", "SiH3SiHSiH3*": "Si to 2 Si and 1 Ti; H to 1 Ti; Si to 1 Si and 1 Ti"}, "at_the_top": {"bonds_to_the_slab_Å": {"Si1–Ti(s)": [2.71], "Si1–Si(s)": [2.8], "H3–Ti(s)": [1.87], "Si5–Si(s)": [2.4, 2.72], "Si5–Ti(s)": [2.69], "H6–Ti(s)": [1.83], "Si8–Si(s)": [2.39], "Si8–Ti(s)": [2.75], "H10–Ti(s)": [1.9]}, "own_bonds_Å": {"Si1–H2": 1.52, "Si1–H3": 1.68, "Si1–H4": 1.51, "Si1–Si5": 2.48, "Si5–H7": 1.52, "Si5–Si8": 2.79, "Si8–H9": 1.5, "Si8–H10": 1.65, "Si8–H11": 1.51}, "bader_charge_e": -0.9, "bader_charges_e": {"Si1": 1.61, "Si5": 0.64, "Si8": 1.61}, "work_function_eV": {"the_layer_alone": 4.35, "with_it": 4.44}, "wavenumbers_cm-1": "454i 95 124 151 161 178 190 242 276 334 396 421 449 516 529 560 598 648 657 711 732 876 889 1068 1187 1312 1336 1377 1979 1989 2042 2060 2089", "to_the_nearest_spectators_Å": ["H4–H(l) 2.46", "Si8–H(l) 3.24", "Si5–H(l) 3.54"], "structure_Å": "Si1 0.00 0.00 1.56; H2 1.25 0.23 2.40; H3 0.58 -1.44 0.92; H4 -1.00 -0.56 2.54; Si5 -0.69 2.38 1.37; H6 0.66 3.67 0.78; H7 -0.50 3.03 2.73; Si8 -3.43 1.87 1.60; H9 -3.26 0.49 2.17; H10 -4.95 1.86 0.96; H11 -3.80 2.77 2.76; Ti(s) 0.34 -1.08 -0.90; Si(s) 0.68 1.40 -0.76; Ti(s) -0.13 3.74 -0.87; Si(s) -2.42 3.35 0.02; Ti(s) -4.57 2.17 -0.88; H(l) -1.08 -2.90 3.30; H(l) -5.85 0.31 3.08; H(l) -2.31 5.23 2.70"}}, "notes": ["Si3H8* is bound differently on the clean face (Si to 1 Si and 1 Ti; H to 1 Si and 1 Ti; H to 1 Ti), so the two faces' values are of unlike states.", "Some of the clean face's values are from a cell of another width.", "On the clean face, the Si–H distance is already 1.94 Å in the minimum before the saddle, which is past what counts as a bond.", "Where a top lies below the reactants or the products, the barrier is only the rise to the higher of those.", "In RPBE the reactant lies above the free molecule at this structure, so barriers and rates from that state mean little there."], "doubts": ["Some of these results are doubtful; see the notes after them."], "notes_on_the_results": {"doubts": ["Si3H8* has a pose 0.30 eV lower in rev-vdW-DF2 that counts as broken, though its Si–H distance is only 1.91 Å, so its energy depends on where a bond is taken to end.", "In rev-vdW-DF2 2 of 6 starts of Si3H8* didn't stay as they were. The lowest of those became SiH3SiH2SiH2* + H*, 0.30 eV below the given state, which may be short-lived.", "On PET-MAD 18 of 56 starts of Si3H8* broke up, so it may split where it reaches the slab, as most of those starts put it in a ready hole in the layer. Its state is only the lowest that stayed whole.", "In rev-vdW-DF2 2 of 5 starts of Si3H8* on the clean face didn't stay as they were. The lowest of those became SiH3SiHSiH3* + H*, 0.03 eV above the given state, which may be short-lived.", "On PET-MAD 20 of 112 starts of Si3H8* on the clean face broke up, so it may split as it lands. Its state is only the lowest that stayed whole."]}, "run_times": ["a search for a fragment's layers with the learned potential PET-MAD (192 atoms): 5,663 s on 16 vCPUs (AMD EPYC).", "anneals by molecular dynamics, and relaxations with a learned potential, and not DFT (132 atoms): 143 s on one shared H100.", "relaxations with a learned potential, and not DFT (132 atoms): 3 s on one shared H100.", "rev-vdW-DF2 relaxation of a slab in our DFT code, 4 runs (132 atoms): 192 to 464 s each on 16 vCPUs (AMD EPYC).", "rev-vdW-DF2 single point on a slab in our DFT code, with a search for lower electronic states, 3 runs (132 to 143 atoms): 32 to 344 s each on 16 vCPUs (AMD EPYC).", "a search for a fragment's poses with the learned potential PET-MAD (107 atoms): 1,375 s on 16 vCPUs (AMD EPYC).", "a search for a step's saddles with the learned potential PET-MAD, 2 runs (107 to 143 atoms): 1,761 to 2,755 s each on 16 vCPUs (AMD EPYC).", "a search for a fragment's poses among spectators with the learned potential PET-MAD (143 atoms): 1,226 s on 16 vCPUs (Intel Xeon).", "rev-vdW-DF2 search for a saddle and its ends in our DFT code, with the learned potential PET-MAD choosing the steps (143 atoms): 2,006 s on 16 vCPUs (Intel Xeon).", "r²SCAN+rVV10 single point on a slab in our DFT code, with a search for lower electronic states, 2 runs (132 to 143 atoms): 161 to 171 s each on 16 vCPUs (AMD EPYC, Intel Xeon).", "optB88-vdW single point on a slab in our DFT code, with a search for lower electronic states, 2 runs (132 to 143 atoms): 43 to 52 s each on 16 vCPUs (AMD EPYC).", "RPBE single point on a slab in our DFT code, with a search for lower electronic states, 2 runs (132 to 143 atoms): 33 to 50 s each on 16 vCPUs (AMD EPYC).", "rev-vdW-DF2 force constants of an adsorbate by finite differences in our DFT code, 2 runs (143 atoms): 592 to 756 s each on 16 vCPUs (AMD EPYC)."]}